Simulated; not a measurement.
{"formula": "Nb5V3S20", "space_group": "Cm", "property": "relaxed structure and formation energy", "method": {"name": "r²SCAN+rVV10", "program": "dft", "known_error": "On layered crystals in our tests, it missed measured formation enthalpies by 0.08 eV per atom and volumes by 1.9% on average. Its competing phases and elements may have used one too. Put on one zero, their energies agreed within 0.13 meV per atom in nine of ten, but about one magnetic run in fifty ended in another state."}, "notes": ["The hull is built from a list of measured and predicted phases of these elements, in the same method. Most of those were relaxed by a learned potential and then loosely by DFT, which in a few left the potential's cell as it was.", "In our tests the cohesive energies of 22 transition metals missed by 0.4 eV per atom on average, and a compound carries its elements' errors in proportion.", "A label such as Nb1 counts that element's sites, in the structure's order.", "The formation energy is relative to bcc Nb, bcc V and orthorhombic S₈.", "Our list of phases has no other structure of this formula, so none was compared.", "r²SCAN+rVV10 can give a metal moments that are too large, or that the real one lacks, and can choose the wrong order."], "caution": "Some of these results are doubtful; see the notes after them.", "structure": {"cell": {"a": 17.664, "b": 6.732, "c": 10.134, "beta": 116.93}, "sites": [["Nb", "2a", 0.0008, 0, -0.0004], ["Nb", "2a", 0.133, 0, 0.5534], ["Nb", "2a", 0.5, 0, 0], ["Nb", "4b", 0.4159, 0.249, 0.2753], ["V", "2a", 0.6303, 0, 0.5452], ["V", "4b", 0.2916, 0.2672, 0.7397], ["S", "2a", 0.0193, 0, 0.2698], ["S", "2a", 0.217, 0, 0.8049], ["S", "2a", 0.297, 0, 0.1573], ["S", "2a", 0.352, 0, 0.3837], ["S", "2a", 0.3835, 0, 0.7322], ["S", "2a", 0.5209, 0, 0.2741], ["S", "2a", 0.7118, 0, 0.7988], ["S", "2a", 0.7975, 0, 0.1576], ["S", "2a", 0.853, 0, 0.3839], ["S", "2a", 0.888, 0, 0.7247], ["S", "4b", 0.0303, 0.2524, 0.548], ["S", "4b", 0.0642, 0.2506, 0.8924], ["S", "4b", 0.1191, 0.2504, 0.1189], ["S", "4b", 0.2067, 0.2534, 0.4821], ["S", "4b", 0.3967, 0.2508, 0.0041]], "relaxed_in": "r²SCAN+rVV10", "before_relaxation": {"source": "a calculated one from the Materials Project", "space_group": "Cm", "cell": {"a": 18.145, "b": 6.779, "c": 10.404, "beta": 117.83}, "sites": [["Nb", "2a", 0, 0, 0], ["Nb", "2a", 0.1376, 0, 0.5515], ["Nb", "2a", 0.4992, 0, 0.0005], ["Nb", "4b", 0.4204, 0.2505, 0.2731], ["V", "2a", 0.6272, 0, 0.5308], ["V", "4b", 0.2924, 0.2717, 0.7426], ["S", "2a", 0.022, 0, 0.2686], ["S", "2a", 0.218, 0, 0.8002], ["S", "2a", 0.3027, 0, 0.1597], ["S", "2a", 0.3597, 0, 0.3805], ["S", "2a", 0.3808, 0, 0.7401], ["S", "2a", 0.5222, 0, 0.2699], ["S", "2a", 0.716, 0, 0.7965], ["S", "2a", 0.8027, 0, 0.1588], ["S", "2a", 0.8595, 0, 0.3798], ["S", "2a", 0.8869, 0, 0.7285], ["S", "4b", 0.0349, 0.2524, 0.543], ["S", "4b", 0.0605, 0.2506, 0.8938], ["S", "4b", 0.1173, 0.2502, 0.1149], ["S", "4b", 0.2096, 0.2536, 0.4874], ["S", "4b", 0.3982, 0.2514, 0.0047]]}}, "values": {"formation_energy_eV_per_atom": -1.043, "energy_above_hull_meV_per_atom": 0, "cohesive_energy_eV_per_atom": 4.98, "band_gap_eV": 0.0, "states_at_fermi_level_per_eV_per_atom": 0.08, "unenhanced_sommerfeld_coefficient_mJ_per_K2_per_mol_of_atoms": 0.19, "density_g_per_cm3": 3.89, "volume_Å3_per_atom": 19.19, "magnetic_order": "antiferromagnetic", "kind_of_order_is_decided_in_this_method": true, "net_moment_μB_per_formula_unit": 0.0, "dimensions_of_bonding": 2, "is_polar": true, "nearest_neighbours_Å": {"S–S": 2.05, "Nb–S": 2.3, "V–S": 2.31}, "neighbours": {"Nb1, Nb3 and Nb4": "8 S at 2.50 to 2.63 Å", "Nb2": "6 S at 2.30 to 2.66 Å and 2 V at 3.14 Å [NbS₆ octahedron, uneven bonds, angles 78 to 100°]", "V1": "6 S at 2.31 to 2.54 Å and 2 V at 3.06 Å [VS₆ octahedron, uneven bonds, angles 79 to 99°]", "V2": "6 S at 2.35 to 2.49 Å, 2 V at 3.06 and 3.13 Å and 1 Nb at 3.14 Å [VS₆ octahedron, angles 80 to 99°]", "S1": "4 Nb (2 at 2.51, 1 at 2.61 and 1 at 2.66 Å)", "S2, S5 and S14": "1 Nb at 2.30 to 2.56 Å and 2 V at 2.35 to 2.49 Å", "S3, S4, S8, S9, S12 and S13": "1 S at 2.05 Å and 2 Nb at 2.52 to 2.53 Å", "S6 and S15": "3 Nb at 2.50 to 2.63 Å and 1 V at 2.48 to 2.54 Å", "S7": "3 V (1 at 2.31 and 2 at 2.36 Å)", "S10": "2 V at 2.37 Å and 1 Nb at 2.59 Å", "S11": "1 V at 2.44 Å and 2 Nb at 2.47 and 2.58 Å"}, "shortest_distances_of_other_pairs_Å": {"Nb–Nb": 3.35}, "lowest_mixture_of_other_formulas": [{"formula": "NbVS5", "space_group": "P2_1/m", "share_of_atoms": 0.708, "formation_energy_eV_per_atom": -1.025, "structure_is_by_analogy": true}, {"formula": "NbS3", "space_group": "P2_1/m", "share_of_atoms": 0.214, "formation_energy_eV_per_atom": -0.973, "structure_is_from": "the Materials Project"}, {"formula": "Nb4VS8", "space_group": "P6_3/mmc", "share_of_atoms": 0.077, "formation_energy_eV_per_atom": -1.393, "structure_is_from": "the Materials Project"}], "energy_above_that_mixture_meV_per_atom": -1}, "notes_on_the_results": {"notes": ["DFT reaches this structure both by itself and after a learned potential has taken the relaxation's first steps. No distortion of lower symmetry was looked for, except any that an order of spins or orbitals brings, so the crystal may be unstable against one.", "The states at the Fermi level are averaged over about 0.1 eV. Its bands overlap so little that this average may be what gives it most of them, so they and the Sommerfeld coefficient are only rough.", "Through its 6 to 8 S, each Nb shares faces with 0 to 2 Nb, edges with 2 to 3 Nb and 1 to 4 V, and corners with 0 to 1 Nb and 0 to 1 V. Through its 6 S, V1 shares edges with 4 Nb and 2 V, and a corner with 1 Nb. Through its 6 S, V2 shares edges with 3 Nb and 3 V, and a corner with 1 Nb.", "The strongest bonds, judged by their lengths, form layers, and the shortest contact between those is S–S at 3.22 Å.", "Any gap is under 0.05 eV, as the valence and conduction bands touch or nearly do.", "Its bands, in r²SCAN+rVV10, touch or overlap only slightly, and that functional can close a real gap."]}, "run_times": {"relaxation_and_ground_state": ["The learned potential PET-OMat, first guess at the structure, which DFT may not use (28 atoms): 13 s on 4 vCPUs (Intel Xeon).", "r²SCAN+rVV10 single point, 2 runs (28 atoms, 24 k-points, spin-polarised): 64 to 67 s each on 4 vCPUs (Intel Xeon 6975P-C).", "r²SCAN+rVV10 single point, 19 runs (light settings): from 17 s (28 atoms, 100 k-points) to 11 min (112 atoms, 24 k-points, spin-polarised) on 16 vCPUs (AMD EPYC), summing to 40 min.", "r²SCAN+rVV10 relaxation, 6 runs (spin-polarised): from 34 s (28 atoms, 36 k-points, 6 steps) to 11 min (56 atoms, 45 k-points, 8 steps) on 16 vCPUs, summing to 20 min.", "r²SCAN+rVV10 relaxation (56 atoms, 96 k-points, spin-polarised, 4 steps): 1.7 h on 16 vCPUs (AMD EPYC).", "r²SCAN+rVV10 single point with band energies, 3 runs (56 atoms, 96 k-points, spin-polarised): from 5.2 min (bands at 38 k-points) to 9.0 min (bands at 154 k-points) on 16 vCPUs (AMD EPYC), summing to 20 min.", "Together these used 48 vCPU-hours."]}}